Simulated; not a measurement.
{"property": "binding energies and charge levels of a defect pair", "host": "silicon", "formula": "Si", "space_group": "Fd-3m", "defect": "In on a site of Si next to an interstitial Co", "symbol": "In_Si–Co_i", "method": "The defects' values and the gaps are calculated by DFT, and not measured. The main ones are the hybrid HSE06's, with r²SCAN's beside them where those were obtained. The program is the DFT code (and for some runs version 0.2.0), a plane-wave PAW code, at 420 eV, with one mean-value k-point in each supercell. In every functional the cell is held at r²SCAN's lattice, and the host's sites and the distances between them are r²SCAN's. At each charge r²SCAN relaxed many starts in the small cell (sites, bonds made or broken, spins and random moves), and the best of those in the main cell. HSE06 then relaxed the best few at the charges that might be stable, with further starts where a carrier might settle on one atom. In the main cell the lowest states' energies add r²SCAN's change from that k-point to a 2×2×2 mesh. Charged cells have Kumagai and Oba's correction (Phys. Rev. B 89, 195205), by our own code, with the static permittivity. Band edges are the perfect crystal's in the same functional, a hybrid's from a coarse mesh plus r²SCAN's change to a fine one, and they aren't shifted to the measured gap. As a check of the size, r²SCAN's lowest structures were relaxed again in the large cell. There is no spin–orbit coupling, dispersion term or vibrational energy. Each run's spin is collinear and fixed. Open shells with no net spin were tried only on dangling bonds in a covalent crystal, or where some moments had turned over by themselves. Holes on separate anions were mostly tried only with parallel spins, so their net spin is undecided.", "known_error": "Against 60 measured levels of pairs, most of them in Si and none a deep one in an oxide, this method's HSE06 missed by 0.09 eV on average and by at most 0.42, so close levels or spins may be in the wrong order, and 14 of the 60 came out metastable or at or beyond a band's edge. Against 18 measured binding energies HSE06 missed by 0.21 eV on average and by at most 0.74, nearly always binding too strongly. Other functionals' values weren't checked against measurements. Levels in wide-gap oxides and nitrides are probably less sure, since they move with the share of exact exchange. The large cell moved about 95% of r²SCAN's levels and bindings by 0.09 eV or less, though it tends to move a layered host's further. Searching 61 defects again, with three times the random moves, found a lower state in HSE06 for 5 of them, by 0.2 to 0.5 eV, and at 7 of 183 stable charges.", "definitions": "The two parts are nearest neighbours of their kinds of site, and an interstitial lies beside its partner or on an atom beside it. A binding energy is the separate parts' energy less the pair's, so it's positive where they attract. At a fixed charge the parts share it in the cheapest way that their counted states allow, which may leave a hole (h⁺) or an electron (e⁻) to the crystal. At a given Fermi level each has its own stable charge, and electrons come and go at that level. A neutral defect is the lowest of its neutral state and its charged ones with their carriers given to the crystal, at the band's edge or self-trapped. Each charge has the lowest sites, shape and spin that were found for it, so a level may join states on unlike sites. Levels are thermodynamic. Stable charges, structures and unlabelled values are HSE06's. A level at or just beyond an edge is of a localised state, and may lie inside the real gap, above all where HSE06's is too narrow. Another functional's values are for the same charges, from its own valence band, and may lie outside its own gap. They're left out where no such state was obtained in it, or its lowest isn't counted. A state isn't counted if a carrier has over 30% of its weight spread on the far half of the atoms, so shallow, hydrogen-like levels are missing, and such a donor or acceptor shows as charged across the gap. Nor is one in which the host breaks down at an extreme charge, by joining its anions with more holes than the parts bring or by further atoms leaving their sites, though most that have a milder charge's shape do count, as do most pairs with v_O at +2. Such states weren't searched in full. A state's energy is its cell's less the perfect cell's, with its electrons exchanged at the valence band's top and no reservoir for its atoms. Its nearest atoms are in Å from its middle. An atom's moment is the spin in its share of the cell, which can be a neighbour's dangling bond's. A small v is a vacancy.", "notes_with_values_in_HSE06_unless_they_name_another_method": ["Some of these results are doubtful; see the notes after them."], "band_gap_eV": {"HSE06": 1.14, "r2SCAN": 0.77}, "binding_energies": {"at_fixed_charge": [{"reaction": "In_Si(-1) + Co_i(+1) → In_Si–Co_i(0)", "binding_eV": {"HSE06": 0.53, "r2SCAN": 0.5, "r2SCAN_in_the_large_cell": 0.51}}], "by_fermi_level_in_HSE06": [{"fermi_level": "the valence band's top", "reaction": "In_Si(0) + Co_i(+1) + e⁻ → In_Si–Co_i(0)", "binding_eV": {"HSE06": 0.39}}, {"fermi_level": "mid-gap", "reaction": "In_Si(-1) + Co_i(+1) → In_Si–Co_i(0)", "binding_eV": {"HSE06": 0.53}}, {"fermi_level": "the conduction band's bottom", "reaction": "In_Si(-1) + Co_i(0) → In_Si–Co_i(0) + e⁻", "binding_eV": {"HSE06": 0.47}}], "between_neutral_defects_in_HSE06": {"binding_eV": {"HSE06": 1.48}, "with_their_carriers_in_the_crystal": []}}, "stable_charges_in_HSE06": [0], "charge_transition_levels": [], "levels_at_or_just_beyond_an_edge_in_HSE06": [{"transition": "(+1/0)", "above_valence_band_eV": {"HSE06": 0.0, "r2SCAN": -0.08, "r2SCAN_in_the_large_cell": -0.05}, "below_conduction_band_in_HSE06_eV": 1.15}], "parts_alone": {"In_Si": {"stable_charges_in_HSE06": [0, -1], "charge_transition_levels": [{"transition": "(0/-1)", "above_valence_band_eV": {"HSE06": 0.14}, "below_conduction_band_in_HSE06_eV": 1.01}]}, "Co_i": {"stable_charges_in_HSE06": [1, 0], "charge_transition_levels": [{"transition": "(+1/0)", "above_valence_band_eV": {"HSE06": 1.09, "r2SCAN": 0.53, "r2SCAN_in_the_large_cell": 0.53}, "below_conduction_band_in_HSE06_eV": 0.05}]}}, "states": [{"method": "HSE06, with r²SCAN's change to the finer mesh in its energy", "charge": 2, "stable_for_fermi_levels_eV": null, "net_spin_μB": 0, "structure": "One Co lies between the sites, with 1 In at 2.45 Å and 9 Si at 2.51 to 2.98 Å. One In lies 0.44 Å from a 4-fold site of Si, with 4 Si at 2.43 to 2.69 Å and 1 Co at 2.45 Å. Those two atoms are 2.45 Å apart.", "energy_eV": {"HSE06": -10086.376}, "of_which_Kumagai_Oba_correction_eV": 0.556}, {"method": "HSE06, with r²SCAN's change to the finer mesh in its energy", "charge": 1, "stable_for_fermi_levels_eV": null, "net_spin_μB": 3, "structure": "One Co lies between the sites, with 9 Si at 2.41 to 2.81 Å and 1 In at 2.77 Å. One In lies on a 4-fold site of Si, with 4 Si at 2.50 to 2.65 Å and 1 Co at 2.77 Å. Those two atoms are 2.77 Å apart. Its largest moments, in μB, are 1.95 on Co, 0.17 on Si, 0.17 on Si and 0.11 on In.", "energy_eV": {"HSE06": -10087.82}, "of_which_Kumagai_Oba_correction_eV": 0.187}, {"method": "HSE06, with r²SCAN's change to the finer mesh in its energy", "charge": 0, "stable_for_fermi_levels_eV": [0.0, 1.14], "net_spin_μB": 2, "structure": "One Co lies between the sites, with 9 Si at 2.45 to 2.80 Å and 1 In at 2.58 Å. One In lies on a 4-fold site of Si, with 4 Si at 2.46 to 2.58 Å and 1 Co at 2.58 Å. Those two atoms are 2.58 Å apart. Its largest moments, in μB, are 1.81 on Co.", "energy_eV": {"HSE06": -10087.821}, "of_which_Kumagai_Oba_correction_eV": 0, "nearest_atoms": ["Co 0.75 0.75 -0.74", "In -0.75 -0.75 0.74", "Si 2.16 2.16 0.66", "Si 2.16 -0.66 -2.16", "Si -0.66 2.16 -2.16", "Si -2.17 -2.17 2.17", "Si 0.83 -2.05 -0.83", "Si 0.83 0.83 2.05", "Si -2.05 0.83 -0.83", "Si 3.47 0.74 -0.74", "Si 0.74 3.47 -0.74", "Si 0.74 0.74 -3.47"], "next_state_found": {"method": "HSE06, with r²SCAN's change to the finer mesh in its energy", "higher_by_eV": {"HSE06": 0.07}, "net_spin_μB": 2, "structure": "One Co lies between the sites, with 9 Si at 2.40 to 2.78 Å and 1 In at 2.84 Å. One In lies on a 4-fold site of Si, with 4 Si at 2.50 to 2.56 Å and 1 Co at 2.84 Å. Those two atoms are 2.84 Å apart. Its largest moments, in μB, are 1.81 on Co."}}, {"method": "HSE06, with r²SCAN's change to the finer mesh in its energy", "charge": -1, "stable_for_fermi_levels_eV": null, "net_spin_μB": 1, "structure": "One In lies on a 4-fold site of Si, with 4 Si at 2.51 to 2.56 Å and 1 Co at 2.90 Å. One Co lies between the sites, with 7 Si at 2.29 to 2.83 Å and 1 In at 2.90 Å. Those two atoms are 2.90 Å apart. Its largest moments, in μB, are 1.11 on Co.", "energy_eV": {"HSE06": -10086.278}, "of_which_Kumagai_Oba_correction_eV": 0.013}, {"method": "HSE06, with r²SCAN's change to the finer mesh in its energy", "charge": -2, "stable_for_fermi_levels_eV": null, "net_spin_μB": 0, "structure": "One Co lies between the sites, with 6 Si at 2.28 to 2.34 Å and 1 In at 3.04 Å. One In lies on a 4-fold site of Si, with 4 Si at 2.53 Å and 1 Co at 3.04 Å. Those two atoms are 3.04 Å apart.", "energy_eV": {"HSE06": -10084.518}, "of_which_Kumagai_Oba_correction_eV": 0.229}], "search": {"charges_tried": [-2, -1, 0, 1, 2], "r2SCAN_relaxations_in_the_small_cell": 277, "r2SCAN_relaxations_in_the_main_cell": 30, "HSE06_relaxations": 10}, "host_crystal": {"lattice": "relaxed in r²SCAN", "primitive_cell_Å": ["0.0000 2.7221 -2.7221", "-2.7221 -2.7221 0.0000", "0.0000 2.7221 2.7221"], "atoms_Å": ["Si -2.0415 0.6805 -2.0416", "Si -0.6805 2.0416 2.0416"], "static_permittivity_in_r2SCAN_xx_yy_zz": [11.7, 11.7, 11.7], "supercells": {"small": {"atoms": 64, "nearest_image_Å": 10.9}, "main": {"atoms": 216, "nearest_image_Å": 16.3, "matrix": [[-3, -6, -3], [-3, 0, 3], [-3, 0, -3]], "k_point": [0.23, -0.23, -0.25]}, "large": {"atoms": 512, "nearest_image_Å": 21.8}}}, "notes_on_the_results": {"notes_with_values_in_HSE06_unless_they_name_another_method": ["Co_i(0) has another spin within 0.1 eV, so its spin is undecided."]}, "run_times": ["search of many r²SCAN relaxations, four at a time, in the small cell, 9 runs (64 to 65 atoms): 639 to 1,833 s each on 16 vCPUs (AMD EPYC).", "r²SCAN relaxation, in the main cell, 31 runs: 70 to 3,384 s each on 8 vCPUs (AMD EPYC).", "HSE06 band edges, in the primitive cell (2 atoms): 7 s on 32 vCPUs (AMD EPYC).", "r²SCAN band edges, in the primitive cell, 2 runs (2 atoms): 6 to 14 s each on 32 vCPUs (AMD EPYC).", "HSE06 relaxation, in the main cell, 11 runs: 7 to 51 s each on one H100.", "r²SCAN single point, in the main cell on 2×2×2 k-points, 20 runs: 87 to 365 s each on 16 vCPUs (AMD EPYC, Intel Xeon).", "r²SCAN single point, in the main cell, 8 runs: 52 to 237 s each on 8 vCPUs (AMD EPYC).", "r²SCAN relaxation, in the large cell: 113 s on 32 vCPUs (AMD EPYC).", "r²SCAN relaxation, in the large cell, 2 runs: 15 to 16 s each on one H100."]}